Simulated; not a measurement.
{"material": "amorphous Hf₄₉Zr₂₉Al₂₂ oxide", "nominal_atomic_percent": {"Al": 7.61, "Hf": 16.96, "O": 65.4, "Zr": 10.03}, "how_its_cells_were_made": "The learned potential PET-MAD-S 1.6 cooled 6 melts of about 100 atoms (starting temperature 4100 to 4500 K) at 91 to 99 K/ps, with its pressure corrected to DFT's, to 45% of their starting temperature, and then to 300 K in a few ps. VASP, in r²SCAN+rVV10 without spin, then relaxed each glass's atoms and volume at 0 K. Springs kept the hot anions from pairing. So fast a quench leaves more disorder than a real glass has, and the composition may really crystallise or unmix.", "cells": 6, "density": {"method": "The volume that VASP's r²SCAN+rVV10 gave after the learned potential's quench.", "known_error": "It was 4% from the measured density (root mean square) in 45 oxide glasses and dense films.", "g_per_cm3": 7.2}, "thermal_conductivity": {"method": "Calculated by the harmonic theory of Allen and Feldman, in r²SCAN+rVV10 without spin, by our plane-wave PAW DFT code. That relaxed each cell's atoms again at its volume, to 0.003 eV/Å, and found its force constants by perturbation theory, at 500 eV and Γ. They were interpolated to 4×4×4 wavevectors, with the long-ranged forces of the Born charges. A mode's diffusivity sums its couplings to the others by the heat flux, and we gave that sum's delta function a Gaussian's standard deviation of 1.2 to 1.3 meV, which is four spacings of the lower half of the modes. The modes have Bose–Einstein statistics, and the structure is frozen at every temperature. Anharmonicity, the long free paths of sound waves, any electrons' heat and a film's interfaces are left out.", "known_error": "It usually reads low, and it failed its check on films. For about 55 bulk oxide glasses at room temperature, it gave a median 0.8 of the measured value, and 0.65 to 1.1 for eight in ten. About a quarter of those were measured as diffusivities, which we multiplied by our own heat capacities. For 19 oxide and nitride films the median was 0.8 too, but that range was 0.5 to 1.6, and it predicted the changes between one laboratory's films no better than assuming none. In–Zn and In–Ga–Zn oxides read 0.45 to 0.75, and no oxide of Hf or Zr could be checked. Other temperatures are nearly unchecked, and the cold values can be much lower still, as Si₃N₄'s was at 100 K.", "numerical_tests": "In tests on three to fourteen oxide cells each, other k-points, a higher cutoff or HSE06 moved the value at 300 K by under 2%. Twice the atoms moved Al₂O₃'s by 2%, and SiO₂'s by −1 ± 8%. VASP's force constants, with our own sum, agreed within 3% in two cells.", "at_300_k_w_per_m_k": 0.875, "its_standard_error_over_the_cells": 0.02, "by_cell_at_300_k_w_per_m_k": {"1": 0.868, "2": 0.937, "3": 0.841, "4": 0.902, "5": 0.823, "6": 0.878}, "thermal_diffusivity_at_300_k_mm2_per_s": 0.344, "by_temperature_w_per_m_k": {"100 K": 0.396, "150 K": 0.57, "200 K": 0.704, "250 K": 0.803, "300 K": 0.875, "400 K": 0.966, "500 K": 1.02, "600 K": 1.05}}, "minimum_thermal_conductivity": {"method": "Cahill and Pohl's formula, for comparison, with the speeds of sound from Voigt's averages of VASP's r²SCAN+rVV10 elastic constants. For those a learned potential proposed how the ions follow a strain.", "known_error": "For about 75 oxides and nitrides, the value at 300 K was a median 1.0 times the measured one, and 0.7 to 1.6 for eight in ten. Such cells' Young's moduli average about a fifth under the measured ones, so the speeds are probably a tenth low.", "longitudinal_and_transverse_speeds_km_per_s": [5.32, 2.78], "at_300_k_w_per_m_k": 1.0, "at_high_temperature_w_per_m_k": 1.2}, "thermodynamics": {"method": "Our harmonic sums over the same r²SCAN+rVV10 modes of our DFT code, at constant volume.", "known_error": "They weren't checked against measurements. They leave out anharmonicity, expansion, the glass transition and the configurational entropy.", "heat_capacity_j_per_g_k": {"100 K": 0.135, "150 K": 0.211, "200 K": 0.272, "250 K": 0.318, "300 K": 0.353, "400 K": 0.398, "500 K": 0.423, "600 K": 0.439}, "vibrational_entropy_at_300_k_j_per_k_and_mole_of_atoms": 18.4, "zero_point_energy_mev_per_atom": 72.4}, "vibrations": {"method": "Our sums over the same harmonic r²SCAN+rVV10 modes and Allen–Feldman diffusivities of our DFT code, with the cells pooled. A participation ratio is 1 where all atoms share a mode's energy equally.", "known_error": "They weren't checked against measurements. In four cells of various glasses, VASP's wavenumbers agreed within about 5 cm⁻¹ (root mean square). So small a cell describes the lowest band poorly, and overstates a localised mode's participation ratio.", "columns": ["per cent of the modes", "their mean diffusivity in mm²/s", "per cent of the conductivity at 300 K", "their mean participation ratio at Γ", "per cent of the infrared intensity at Γ, by the Born charges of every cell"], "by_wavenumber_per_cm": {"0 to 50": [1.4, 0.9, 4.9, 0.15, 0.1], "50 to 100": [6.3, 0.509, 12.4, 0.2, 0.7], "100 to 150": [8.5, 0.394, 12.9, 0.24, 1.4], "150 to 200": [8.2, 0.353, 10.8, 0.32, 3.2], "200 to 250": [7.9, 0.314, 8.9, 0.38, 6.4], "250 to 300": [7.6, 0.311, 8.0, 0.4, 9.5], "300 to 350": [7.3, 0.311, 7.4, 0.4, 11.0], "350 to 400": [6.9, 0.305, 6.4, 0.38, 12.5], "400 to 450": [7.3, 0.321, 6.6, 0.38, 12.1], "450 to 500": [7.0, 0.315, 5.8, 0.36, 10.9], "500 to 550": [6.9, 0.291, 4.8, 0.35, 9.4], "550 to 600": [5.8, 0.276, 3.5, 0.32, 6.6], "600 to 650": [4.2, 0.284, 2.4, 0.29, 4.5], "650 to 700": [3.8, 0.288, 1.9, 0.3, 2.8], "700 to 750": [4.1, 0.26, 1.7, 0.26, 3.0], "750 to 800": [3.4, 0.225, 1.1, 0.2, 2.6], "800 to 850": [2.2, 0.164, 0.5, 0.11, 1.7], "850 to 900": [0.9, 0.055, 0.1, 0.05, 0.7], "900 to 950": [0.3, 0.062, 0.0, 0.03, 0.6], "950 to 1000": [0.1, 0.029, 0.0, 0.02, 0.1]}}, "dielectric_response": {"method": "Perturbation theory in r²SCAN+rVV10 by our DFT code, on a shifted 2×2×2 mesh, with the ions' part from the harmonic modes at Γ. One soft mode can dominate that part in a cell, so these are medians over every cell.", "known_error": "These weren't themselves checked against measurements. In 356 oxide cells both constants were a median 2% above those of a method in VASP, whose static constant erred by about 25% against measured oxides. That one was 1.6 to 1.8 times too high for five of nine films with much La or Zr, and only 0.4 to 0.6 of the four highest measured constants, those of Nb₂O₅, SrTa₂O₆, LaLuO₃ and a bismuth borate.", "electronic_dielectric_constant": 4.18, "static_dielectric_constant": 18.9, "mean_born_charges_e": {"Al": 2.99, "Hf": 4.92, "O": -2.4, "Zr": 5.05}}, "run_times": ["r²SCAN+rVV10 relaxation, perturbation theory with a field and Allen–Feldman sums in our DFT code, 6 runs (96 to 101 atoms): 541 to 833 s each on 16 vCPUs (AMD EPYC)."]}